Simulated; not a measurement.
{"formula": "SrZn5", "space_group": "P6/mmm", "property": "Bader charges", "method": {"name": "r²SCAN, with Bader's analysis of the density", "program": "our DFT code", "known_error": "In our tests on over 100 crystals, our DFT code's and VASP's mean charges of an element differed by 0.01 e in the median, and by about 0.3 e at most, in perchlorates, where our DFT code's match a calculation with all the electrons."}, "notes": ["Sites are numbered by element in the order of the structure's list, and are given only where an element's atoms differ by 0.05 e or more.", "A Bader charge is not an oxidation state: in a salt it's usually smaller, and in an alloy it also counts how the atoms share the space.", "Our own script averages the atoms' charges, and gives any maximum of the density on a bond between two like atoms of a non-metal or metalloid to those atoms.", "Electrons between the atoms, as in an electride, count as an atom's unless the density has a maximum there.", "The remaining notes are on the crystal's structure and ground state.", "A real form can lie above another if it is made at high pressure or temperature. DFT can also misrank two forms, as r²SCAN puts rutile above anatase, and hcp Co above bcc."], "structure": {"cell": {"a": 5.476, "c": 4.2}, "sites": [["Sr", "1a", 0, 0, 0], ["Zn", "2c", "1/3", "2/3", 0], ["Zn", "3g", 0.5, 0, 0.5]], "relaxed_in": "r²SCAN", "starting_structure": "a calculated one from the Materials Project"}, "values": {"mean_charges_e": {"Sr": 1.31, "Zn": -0.26}, "charges_of_unlike_sites_e": {"Zn1": -0.21, "Zn2": -0.3}, "mean_basin_volumes_Å3": {"Sr": 18.7, "Zn": 18.1}}, "ground_state": {"method": "r²SCAN", "program": "our DFT code", "energy_above_hull_meV_per_atom": 27, "magnetic_order": "none"}, "notes_on_the_results": {"notes": ["The remaining notes are on the crystal's structure and ground state.", "The crystal lies 27 meV per atom above another structure of this formula, a measured one (COD 2310336) in space group Pnma."]}, "run_times": {"this_property": ["Our DFT code, r²SCAN single point with Bader charges (6 atoms, 972 k-points): 14 s on 4 vCPUs (AMD EPYC)."]}}